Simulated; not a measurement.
{"formula": "WH2Br6", "space_group": "C2/c", "property": "effective masses", "method": {"name": "r²SCAN+U+rVV10 without spin–orbit coupling or phonons, as the bare bands' conductivity masses, averaged over each edge's carriers at 300 K", "program": "The DFT code and BoltzTraP2 26.3.1"}, "notes": ["A carrier's mass is the harmonic mean over directions.", "The distance to the next band is the least at one k-point, among the states within 0.1 eV of the edge.", "Spin–orbit coupling on its heavy atoms can change the masses markedly.", "The moments are held in their order, which a real crystal may have lost at 300 K. Another order, even of nearly the same energy, can halve or double a heavy mass.", "Values are capped at 50 mₑ. A heavier mass is only rough, and the interpolation's noise can make it far too light.", "These masses can depend strongly on the U, and with the same U two codes differed by a quarter in one of our tests. Real carriers in such a crystal may hop as small polarons, which are left out.", "The remaining notes are on the crystal's structure and ground state.", "The magnetic orders were compared without spin–orbit coupling, which is strong on W, and can change which is lowest.", "r²SCAN+U+rVV10 can choose the wrong magnetic order, or give one to a crystal that really has none."], "caution": "Some of these results are doubtful; see the notes after them.", "structure": {"cell": {"a": 12.949, "b": 11.391, "c": 6.493, "beta": 95.33}, "sites": [["W", "4e", 0, 0.0942, 0.25], ["H", "8f", 0.1259, 0.4798, 0.4463], ["Br", "8f", 0.1091, 0.0786, 0.6083], ["Br", "8f", 0.1211, 0.2357, 0.1236], ["Br", "8f", 0.1298, 0.4084, 0.6305]], "relaxed_in": "r²SCAN+U+rVV10 (U = 3 eV on W)", "starting_structure": "a calculated one from the Alexandria database"}, "values": {"electron_mass_mₑ": 18, "electron_masses_by_direction_mₑ": {"along c": 6.2, "along b": "over 50", "normal to the bc plane": "over 50"}, "electron_density_of_states_mass_mₑ": 8.5, "effective_density_of_conduction_states_at_300_K_per_cm3": 6.2e+20, "distance_to_the_next_conduction_band_of_its_spin_eV": 0.03, "hole_mass_mₑ": 3.3, "hole_masses_by_direction_mₑ": {"along c": 1.1, "along b": "over 50", "normal to the bc plane": "over 50"}, "hole_density_of_states_mass_mₑ": 5.3, "effective_density_of_valence_states_at_300_K_per_cm3": 3e+20, "distance_to_the_next_valence_band_of_its_spin_eV": 0.13}, "ground_state": {"method": "r²SCAN+U+rVV10", "program": "dft", "energy_above_hull_meV_per_atom": 15, "magnetic_order": "antiferromagnetic", "kind_of_order_is_decided_in_this_method": false}, "notes_on_the_results": {"notes": ["Electrons: 6.25 mₑ along c, 160 along b and 2000 normal to the bc plane, with a harmonic mean of 18.0. Their density-of-states mass, with all bands and valleys, is 8.49 mₑ. At the edge's own wavevector, the next band of its spin lies 0.23 eV higher. Among the states within 0.1 eV of the edge, that vertical distance falls to about 0.03 eV.", "Holes: 1.11 mₑ along c, 140 along b and 500 normal to the bc plane, with a harmonic mean of 3.30. Their density-of-states mass, with all bands and valleys, is 5.29 mₑ. At the edge's own wavevector, the next band of its spin lies 0.34 eV lower. Among the states within 0.1 eV of the edge, that vertical distance falls to about 0.13 eV.", "The magnetic cell is twice as large as the crystal's primitive cell. That folds the bands, so the next band can be the same one, brought from another wavevector.", "The remaining notes are on the crystal's structure and ground state.", "The magnetic order is undecided, since the lowest states are too close to rank with confidence.", "A U works against bonds between atoms of Mo or W, and favours moments in their place. In this crystal, atoms of Mo or W have moments, and their polyhedra share edges or faces. Not all such neighbours really bond. But if these do, their moments, their couplings and the gap may be false, and a form with shorter bonds may be more stable.", "The gap in r²SCAN+U+rVV10 may be too narrow, but a U on Mo or W can also open a gap in a crystal that is really a metal."], "on_the_method": {"known_error": "We have no test on magnets or on bands as narrow as its electrons' and holes', whose masses depend strongly on the functional and the U, and whose real carriers often hop as small polarons."}}, "run_times": {"this_property": ["r²SCAN+U+rVV10 single point with band energies, 5 runs (36 atoms, 48 k-points, spin-polarised): from 55 s (bands at 26 k-points) to 7.3 min (bands at 320 k-points) on 16 vCPUs (Intel Xeon), summing to 19 min.", "BoltzTraP2, band interpolation and Boltzmann transport (36 atoms, 12 bands, 422 irreducible k-points): 3 s on 4 vCPUs (AMD EPYC).", "Together these used 5.0 vCPU-hours."]}}